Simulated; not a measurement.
{"formula": "C24H30CdN4O10S2", "space_group": "C2", "property": "orbital make-up of the electronic states", "method": {"name": "r²SCAN+rVV10, with Löwdin's projections of the states", "program": "our DFT code", "known_error": "In our tests on 61 crystals, our DFT code and VASP agreed within 0.05 eV on a centre and 1 point on a share nine times in ten, but another choice of orbitals often changes a share by 10 to 60% of itself, and typically moves a centre by 0.1 eV, or by 0.3 for an early metal's d and 0.7 for a metal's p."}, "notes": ["Our DFT code projects the states on free atoms' orbitals, made orthogonal by Löwdin's method, and our own script averages over energy, so counts and shares are approximate.", "A shell's centre is the mean energy of the middle 80% of its filled states, over all its element's atoms, and its marks are the means around their 10% and 90% points. Its count includes its share of the bonds, so a formally empty shell has one too.", "What a shell has below the lowest energy that is counted, as in the 2s bands of N, O and F, is left out, so its count can be short.", "In our tests against measurement (in arXiv:1505.05245 and arXiv:2007.11150), r²SCAN put the d states of Zn and Cd 1.6 to 3.2 eV too high.", "Energies are from the valence-band top, and states are counted down to −12 eV, or −17 for Cd 4d. A shell may have gaps between its marks, so its centre is a mean and needn't be a level. Weight in a distant band can pull a mark far out, and the centre too.", "The shares of the highest filled and the lowest empty state are means over any states that are degenerate with them. Those within 0.3 eV can differ, since a flatter band nearby can outweigh that state.", "The rest of the states lies in shells that aren't named, such as most elements' outer s, or in no orbital, as between the atoms. Most metals' empty p shells aren't projected on, so their neighbours' counts and shares take in part of that weight.", "The remaining notes are on the crystal's structure and ground state.", "The gap in r²SCAN+rVV10 is typically 20 to 30% too narrow, by our tests."], "structure": {"cell": {"a": 17.887, "b": 5.261, "c": 16.638, "beta": 122.02}, "sites": [["N", "4c", 0.0606, -0.0006, 0.8832], ["N", "4c", 0.2417, 0.6975, 0.8051], ["H", "4c", -0.0229, 0.8817, 0.5741], ["H", "4c", 0.0209, 0.9647, 0.9088], ["H", "4c", -0.0128, 0.2012, 0.3952], ["H", "4c", 0.0493, 0.4668, 0.3271], ["H", "4c", 0.0759, 0.8528, 0.8556], ["H", "4c", 0.079, 1.1264, 0.5078], ["H", "4c", 0.0957, 0.4555, 0.7786], ["H", "4c", 0.1182, 0.1306, 0.7772], ["H", "4c", 0.1527, 0.5302, 0.2733], ["H", "4c", 0.1778, 0.7671, 0.4598], ["H", "4c", 0.2163, 0.333, 0.5912], ["H", "4c", 0.2346, 0.487, 0.9434], ["H", "4c", 0.2077, 0.3231, 0.1562], ["H", "4c", 0.2415, 0.669, 0.0702], ["H", "4c", 0.2643, 0.8143, 0.2289], ["Cd", "2a", 0, 0.4132, 0], ["C", "4c", 0.045, 0.0786, 0.4324], ["C", "4c", 0.0787, 0.2388, 0.874], ["C", "4c", 0.0996, 0.3253, 0.3437], ["C", "4c", 0.1057, 0.112, 0.397], ["C", "4c", 0.1261, 0.2888, 0.8236], ["C", "4c", 0.1368, 0.8783, 0.113], ["C", "4c", 0.158, 0.3632, 0.3141], ["C", "4c", 0.172, 0.9344, 0.4189], ["C", "4c", 0.2244, 0.3419, 0.8914], ["C", "4c", 0.2247, 0.1861, 0.339], ["C", "4c", 0.2353, 0.9325, 0.1653], ["C", "4c", 0.2317, 0.9694, 0.3905], ["O", "4c", 0.059, 0.4219, 0.9075], ["O", "4c", 0.0828, 0.0572, 0.0883], ["O", "4c", 0.1179, 0.6441, 0.1009], ["O", "4c", 0.1245, 0.5744, 0.6413], ["O", "4c", 0.179, 1.0201, 0.6787], ["S", "4c", 0.1962, 0.7509, 0.6906]], "relaxed_in": "r²SCAN+rVV10", "starting_structure": "a measured one from the Crystallography Open Database"}, "values": {"filled_shells": {"N 2p": {"electrons_per_atom": 4.0, "centre_eV": -5.06, "lower_mark_eV": -9.4, "upper_mark_eV": -0.9}, "H 1s": {"electrons_per_atom": 0.7, "centre_eV": -5.23, "lower_mark_eV": -9.7, "upper_mark_eV": -2.4}, "Cd 4d": {"electrons_per_atom": 10.0, "centre_eV": -6.24, "lower_mark_eV": -7.6, "upper_mark_eV": -4.4}, "C 2p": {"electrons_per_atom": 2.7, "centre_eV": -4.41, "lower_mark_eV": -8.7, "upper_mark_eV": -0.9}, "O 2p": {"electrons_per_atom": 4.8, "centre_eV": -3.12, "lower_mark_eV": -7.2, "upper_mark_eV": -0.9}, "S 3p": {"electrons_per_atom": 1.5, "centre_eV": -6.79, "lower_mark_eV": -9.5, "upper_mark_eV": -3.6}}, "shares_within_0.3_eV_of_the_valence_band_top_percent": {"C 2p": 68, "N 2p": 15, "O 2p": 10, "H 1s": 4, "the rest": 2}, "shares_within_0.3_eV_of_the_conduction_band_bottom_percent": {"C 2p": 78, "O 2p": 5, "S 3p": 3, "H 1s": 3, "N 2p": 3, "the rest": 8}, "shares_of_the_highest_filled_state_percent": {"C 2p": 56, "N 2p": 20, "O 2p": 18, "H 1s": 3, "Cd 4d": 1, "the rest": 2}, "shares_of_the_lowest_empty_state_percent": {"C 2p": 80, "S 3p": 4, "H 1s": 4, "O 2p": 3, "N 2p": 3, "the rest": 7}}, "ground_state": {"method": "r²SCAN+rVV10", "program": "our DFT code", "energy_above_hull_meV_per_atom": 188, "magnetic_order": "none"}, "run_times": {"this_property": ["Our DFT code, r²SCAN+rVV10 single point with density of states (71 atoms, 5×5×5 k-mesh, 11×11×11 k-mesh for the density of states): 16 min on 16 vCPUs (AMD EPYC)."]}}